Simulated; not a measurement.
{"formula": "RhZn2", "space_group": "Pnma", "property": "optical response and colour of a metal", "method": {"name": "r²SCAN", "program": "dft", "known_error": "In our tests on 21 metals, its reflectance near 633 nm missed the measured one by 4 percentage points in the median, but by 19 to 28 in copper, TiN and AuAl₂, and in an earlier test by 38 in VN."}, "notes": ["The spectrum is that of independent particles, without local fields or spin–orbit coupling. The free electrons' damping isn't calculated, but taken as 0.1 eV. The transitions between bands are smeared by 0.1 eV, and their lifetimes, which would smooth peaks and dips, are left out.", "A reflectance is a flat surface's at normal incidence, and the colour is that of its mirror reflection in daylight. They and ε are means over polarisations. The film is free-standing and has that mean ε, and the sunlight is AM1.5G. The sphere is far smaller than the wavelength, and a value for a range is a mean over photon energy.", "The lowest plasmon is taken as the first energy at which ε₁ rises through zero with an ε₂ under 2, or under 5 if that zero is sharp. The strongest peak of energy loss can lie far higher. Over 8 eV ε₁ often grazes zero, so the plasmon can be many eV wide, and another zero could have counted. Its energy hasn't been tested against measurement."], "caution": "The crystal's structure or ground state is in some doubt; see the notes after the results.", "structure": {"cell": {"a": 5.185, "b": 3.958, "c": 7.902}, "sites": [["Rh", "4c", 0.1414, 0.25, 0.1182], ["Zn", "4c", 0.131, 0.25, 0.778], ["Zn", "4c", 0.1446, 0.25, 0.4444]], "relaxed_in": "r²SCAN", "starting_structure": "a calculated one from the Open Quantum Materials Database"}, "values": {"unscreened_plasma_energy_of_free_electrons_eV": 4.58, "least_unscreened_plasma_energy_over_polarisations_eV": 3.4, "polarisation_of_plasmon_and_onset": "along b", "lowest_plasmon_eV": 15.66, "interband_onset_eV": null, "reflectance_percent": {"450 nm": 50, "550 nm": 54, "633 nm": 58, "650 nm": 59}, "permittivity_at_633_nm": {"ε1": -3.8, "ε2": 22}, "interband_ε2": {"0.5 eV": 49, "0.75 eV": 31, "1 eV": 20, "1.25 eV": 21, "1.5 eV": 24, "2 eV": 20, "3 eV": 9.9, "5 eV": 9.5}, "plasmonic_quality_−ε1/ε2_at_633_nm": 0.18, "colour_CIELAB": {"L*": 79, "a*": 1, "b*": 5, "C*": 6}, "sunlight_absorbed_by_an_opaque_piece_percent": 43, "daylight_through_a_10_nm_film_percent": 26, "width_of_hyperbolic_range_eV": 0.0, "absorption_of_a_small_sphere_in_water_um2_per_um3": {"400 to 700 nm": 19, "700 to 1350 nm": 5.6}, "mean_interband_ε2_from_800_to_2500_nm": 27}, "ground_state": {"method": "r²SCAN", "program": "dft", "energy_above_hull_meV_per_atom": 9, "magnetic_order": "none"}, "notes_on_the_results": {"notes": ["The free electrons' plasma energy is 4.58 eV (3.4 along a, 5.4 along b and 4.7 along c). The plasmon is given for light polarised along b, where the crystal conducts best. That polarisation's ε₁ first rises through zero at 2.94 eV, but with an ε₂ of 11 that is too damped to count as a plasmon. The lowest zero that is sharp, or has little loss, is the plasmon at 15.66 eV.", "Up to 8 eV, the mean ε₂ of the transitions between bands has local peaks of 25 at 1.7 eV and 13 at 4.5 eV. For light polarised along b, the ε₂ of the transitions between bands is already over 1 at 0.3 eV, the lowest energy that is looked at, so no onset is given. A clear window, in which it stays under 1 just above the plasmon, is looked for only where the plasmon lies under 5 eV.", "At 633 nm, depending on the polarisation, it reflects 60% along a, 59% along b and 56% along c, a contrast of 4 points.", "Between 0.5 and 5 eV, a small sphere of it in water absorbs with its most prominent peak at 3.40 eV, where its cross-section for each volume is 33 μm² per μm³ and ε is 0.74 + 8.2i for the polarisation that absorbs most. By 5 eV that cross-section has risen further, to 55. The sphere's plasmon needs ε₁ near −3.5 and a small ε₂.", "From 0.92 eV to 1.82 eV, ε₁ is negative for one polarisation and positive for another, and that is the widest of several such stretches. But to count as hyperbolic it has to be larger in size than ε₂ in both, and no such range is 0.05 eV wide. Within that stretch it comes nearest at 1.12 eV, where ε is 7.7 + 18i along a, −8.6 + 20i along b and −3.7 + 23i along c.", "The remaining notes are on the crystal's structure and ground state.", "The crystal lies 9 meV per atom above another structure of this formula, one from Alexandria in space group Cmcm."]}, "run_times": {"this_property": ["r²SCAN single point with independent-particle optics (12 atoms, 378 k-points, 189-point k-mesh for the optics, 155 bands, k·p interpolation between the k-points): 1.8 min on 4 vCPUs (AMD EPYC)."]}}